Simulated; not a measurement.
{"formula": "Mg2CrO4", "space_group": "C2/c", "property": "magnetic ordering temperature, exchange couplings and magnons", "method": {"name": "r²SCAN+U (U = 1 eV on Cr) fit to collinear orders' energies, with a classical Monte Carlo", "program": "The DFT code and UppASD 6.0.2", "known_error": "On oxides and fluorides with a U it was mostly too low, and came within a quarter of the measured ordering temperature for 7 of 9 in our first test but only 1 of 11 in a second, where it gave 0.1 to 2 times the measured one, and it was far too high for a ferromagnetic iodide."}, "notes": ["These values belong to the calculated collinear order, which may well not be the real one, and another order would have others.", "The couplings are from the energies of collinear orders, with the relaxed crystal held. 20 runs were made, in cells of up to 28 atoms. The k-meshes have 72 to 125 points.", "The model leaves out anisotropy, which can hold a collinear order against a small gain.", "The Curie–Weiss temperature is much rougher than an ordering temperature, and can have the wrong sign where couplings compete.", "A coupling's neighbours are the number of such pairs that an atom of its first site has, on average.", "With the same couplings, quantum spins S would have mean-field and Curie–Weiss temperatures (S + 1)/S times as large as these classical ones.", "With a U the couplings and magnons may still be too strong. Classical spins order too low, which can hide that in the temperature.", "The remaining notes are on the crystal's structure and ground state.", "r²SCAN+U can choose the wrong magnetic order, or give one to a crystal that really has none.", "With a U, an order of the d orbitals can distort a crystal far more than it really does."], "structure": {"cell": {"a": 8.276, "b": 8.337, "c": 5.885, "beta": 134.48}, "sites": [["Mg", "4a", 0, 0, 0], ["Mg", "4e", 0, 0.3857, 0.25], ["Cr", "4c", 0.25, 0.25, 0], ["O", "8f", 0.0038, 0.2485, 0.9756], ["O", "8f", 0.2365, 0.0259, 0.9825]], "relaxed_in": "r²SCAN+U (U = 1 eV on Cr)", "starting_structure": "a calculated one from the Alexandria database"}, "values": {"curie_temperature_K": null, "mean_field_temperature_K": null, "curie_weiss_temperature_K": 33, "model_keeps_the_order": false, "magnon_bandwidth_meV": null, "mean_spins_with_what_they_induce_μB": {"Cr": 2.0}, "chief_couplings": [{"pair": "Cr–Cr", "distance_Å": 2.95, "neighbours": 2, "J_meV": 2.45}, {"pair": "Cr–Cr", "distance_Å": 5.1, "neighbours": 4, "J_meV": 1.22}, {"pair": "Cr–Cr", "distance_Å": 5.88, "neighbours": 4, "J_meV": 0.19}, {"pair": "Cr–Cr", "distance_Å": 5.88, "neighbours": 2, "J_meV": -0.09}, {"pair": "Cr–Cr", "distance_Å": 5.91, "neighbours": 2, "J_meV": -0.77}, {"pair": "Cr–Cr", "distance_Å": 5.91, "neighbours": 4, "J_meV": -0.09}, {"pair": "Cr–Cr", "distance_Å": 6.55, "neighbours": 2, "J_meV": 0.09}]}, "ground_state": {"method": "r²SCAN+U", "program": "dft", "energy_above_hull_meV_per_atom": 55, "magnetic_order": "ferromagnetic"}, "notes_on_the_results": {"notes": ["They are fitted to E = −Σ J e·e over pairs of unit vectors, so a positive J favours parallel spins. There are 9 couplings, out to 6.5 Å, which take in those of longer bonds. The fit misses the energies by 0.02 meV per spin, where those energies span 10.0 meV per spin.", "All of one atom's couplings add up to: Cr +8.62 meV.", "Cooled in UppASD, the model ends in a spiral with a period of about 30 Å, 0.05 meV per spin below this order. That gain is 1.1% of the cooled state's energy. In that state the Cr–Cr pairs at 2.95 Å that are parallel in this order have a mean cosine of +0.83, and the Cr–Cr pairs at 5.91 Å that are parallel in this order have a mean cosine of +0.60.", "In a classical Monte Carlo (UppASD) the cooled state orders at 20 K, against 33 K in mean field. Since that state isn't the collinear order that was calculated, neither of its temperatures is given as a value.", "The remaining notes are on the crystal's structure and ground state.", "The crystal's structure is within 0.1 Å of space group Imma.", "The crystal's relaxation began in space group Imma with 14 atoms in the primitive cell, and didn't keep that symmetry.", "In our tests on oxides of tetravalent or pentavalent Cr, so narrow a gap in r²SCAN with a U was typically a quarter of HSE06's. So it may be several times too narrow, though the only one that we could set against measurement was too wide."]}, "run_times": {"this_property": ["r²SCAN+U single point, 19 runs (spin-polarised): from 14 s (28 atoms, 72 k-points) to 30 s (28 atoms, 75 k-points) on 16 vCPUs (AMD EPYC), summing to 6.7 min.", "r²SCAN+U single point (14 atoms, 5×5×5 k-mesh, spin-polarised): 20 s on 4 vCPUs (AMD EPYC).", "UppASD, classical Heisenberg Monte Carlo temperature scan with the model's ground state (2 spins and 20 couplings per cell, supercells of some thousands of spins): 46 s on 16 vCPUs (Intel Xeon).", "Together these used 2.0 vCPU-hours."]}}